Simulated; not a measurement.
{"formula": "HfMnCo2", "space_group": "P4/mmm", "property": "relaxed structure and formation energy", "method": {"name": "r²SCAN", "program": "dft", "known_error": "On magnetic metals in our tests, it missed measured formation enthalpies by 0.08 eV per atom and volumes by 2% on average. Its competing phases and elements may have used any of our builds. Put on one zero, their energies agreed within 0.13 meV per atom in nine of ten, but about one magnetic run in fifty ended in another state."}, "notes": ["A learned potential took the relaxation's first steps, and DFT finished it. No distortion of lower symmetry was looked for, except any that an order of spins or orbitals brings, so the crystal may be unstable against one.", "The values with spin–orbit coupling rest on a further run, with no atom moved and the spins started along c. All the others leave it out.", "The hull is built from a list of measured and predicted phases of these elements, in the same method. Most of those were relaxed by a learned potential and then loosely by DFT, which in a few left the potential's cell as it was.", "In our tests the cohesive energies of 22 transition metals missed by 0.4 eV per atom on average, and a compound carries its elements' errors in proportion.", "The states at the Fermi level are averaged over about 0.1 eV.", "The formation energy is relative to hcp Hf, antiferromagnetic δ-Mn (lower in r²SCAN than its usual form) and ferromagnetic fcc Co (lower in r²SCAN than its usual form).", "r²SCAN puts the magnetic metals Cr, Fe and Co too low in energy beside many of their compounds, so one that has been made can seem unstable, most of all where that element is among its competing phases. In our tests, the formation energies of CoSb, Co₂P, Zr₂Co, HfCo₂, FeGe, FeSi and Cr₃Si lay about 0.1 to 0.2 eV per atom above measured ones, but those of Pt's alloys with Cr or Fe (CrPt₃, FePt, FePt₃ and Fe₃Pt) lay about as far below.", "r²SCAN can give a metal moments that are too large, or that the real one lacks, and can choose the wrong order."], "values": {"formation_energy_eV_per_atom": -0.33, "energy_above_hull_meV_per_atom": 8, "cohesive_energy_eV_per_atom": 5.09, "band_gap_eV": 0.0, "states_at_fermi_level_per_eV_per_atom": 0.19, "unenhanced_sommerfeld_coefficient_mJ_per_K2_per_mol_of_atoms": 0.44, "density_g_per_cm3": 10.6, "volume_Å3_per_atom": 13.76, "magnetic_order": "ferromagnetic", "kind_of_order_is_decided_in_this_method": true, "net_moment_μB_per_formula_unit": 5.1, "formation_energy_with_spin_orbit_eV_per_atom": -0.337, "band_gap_with_spin_orbit_eV": 0.0, "states_at_fermi_level_with_spin_orbit_per_eV_per_atom": 0.19, "dimensions_of_bonding": 3, "is_polar": false, "nearest_neighbours_Å": {"Hf–Co": 2.62, "Mn–Co": 2.62}, "neighbours": {"Hf": "8 Co at 2.62 Å, 4 Mn at 2.96 Å and 2 Hf at 3.15 Å", "Mn": "8 Co at 2.62 Å and 4 Hf at 2.96 Å", "Co": "4 Hf at 2.62 Å, 4 Mn at 2.62 Å and 4 Co at 2.96 Å"}, "shortest_distances_of_other_pairs_Å": {"Mn–Mn": 3.15}, "lowest_mixture_of_other_formulas": [{"formula": "HfCo", "space_group": "Pm-3m", "share_of_atoms": 0.4, "formation_energy_eV_per_atom": -0.412, "structure_is_from": "the Materials Project"}, {"formula": "Mn2Co", "space_group": "I4/mmm", "share_of_atoms": 0.3, "formation_energy_eV_per_atom": -0.227, "structure_is_from": "our own calculations"}, {"formula": "HfMnCo4", "space_group": "F-43m", "share_of_atoms": 0.3, "formation_energy_eV_per_atom": -0.26, "structure_is_from": "OQMD"}], "energy_above_that_mixture_meV_per_atom": -19}, "structure": {"cell": {"a": 4.181, "c": 3.149}, "sites": [["Hf", "1a", 0, 0, 0], ["Mn", "1c", 0.5, 0.5, 0], ["Co", "2e", 0, 0.5, 0.5]], "relaxed_in": "r²SCAN", "before_relaxation": {"source": "a calculated one from the Alexandria database", "space_group": "P4/mmm", "cell": {"a": 4.159, "c": 3.181}, "sites": [["Hf", "1a", 0, 0, 0], ["Mn", "1c", 0.5, 0.5, 0], ["Co", "2e", 0, 0.5, 0.5]]}}, "notes_on_the_results": {"notes": ["The crystal lies 8 meV per atom above another structure of this formula, one built by analogy with a form of TiMnCo₂, in space group Fm-3m. That structure has a formation energy of −0.338 eV per atom and 13.8 Å³ per atom, and is listed with 4 atoms in its primitive cell. On its own mesh of k-points, that structure's gap is zero in r²SCAN.", "Its electrons could fill whole bands, but these overlap the next by at least 1.93 eV."]}, "run_times": {"relaxation_and_ground_state": ["The learned potential PET-OMat, first guess at the structure, which DFT may not use (4 atoms): 10 s on 4 vCPUs (AMD EPYC).", "r²SCAN single point, 12 runs (spin-polarised): from 3 s (4 atoms, 160 k-points) to 36 s (8 atoms, 448 k-points, light settings) on 4 vCPUs, summing to 2.5 min.", "r²SCAN single point, 3 runs (spin-polarised): from 15 s (8 atoms, 8×8×8 k-mesh, light settings) to 22 s (16 atoms, 256 k-points, light settings) on 16 vCPUs (Intel Xeon), summing to 58 s.", "r²SCAN relaxation (4 atoms, 686 k-points, spin-polarised, 5 steps): 8 s on 4 vCPUs (AMD EPYC).", "r²SCAN relaxation, 3 runs (spin-polarised): from 22 s (8 atoms, 378 k-points, 5 steps) to 31 s (8 atoms, 7×7×7 k-mesh, 7 steps) on 16 vCPUs (Intel Xeon), summing to 80 s.", "r²SCAN single point (4 atoms, 784 k-points, spin-polarised, light settings): 9 s on 4 vCPUs (AMD EPYC).", "r²SCAN single point with band energies (4 atoms, 3,630 k-points, bands at 354 k-points, spin-polarised): 14 s on 16 vCPUs (Intel Xeon).", "r²SCAN single point with density of states (4 atoms, 2,662 k-points, spin-polarised): 31 s on 4 vCPUs (AMD EPYC).", "r²SCAN+SOC single point with density of states (4 atoms, 2,662 k-points): 46 s on 16 vCPUs (Intel Xeon).", "Together these used 67 vCPU-minutes."]}}